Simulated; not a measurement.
{"formula": "Nb4MoRh", "space_group": "P2/m", "property": "plasma frequency and Fermi velocity", "method": {"name": "r²SCAN", "program": "The DFT code and BoltzTraP2 26.3.1", "known_error": "In our tests on 28 metals, its plasma frequencies missed the measured ones by 13% in the median and were mostly too high, most of all in the magnets Fe and FeSn, at 1.7 and 2.6 times the measured."}, "notes": ["BoltzTraP2 interpolated the bands from 5720 irreducible k-points. The sums over the Fermi surface are at 300 K, without spin–orbit coupling. The plasma frequency is Drude's, unscreened. All electrons are taken to have one mean free path λ, which isn't calculated. Correlations that make electrons heavier are left out."], "values": {"plasma_frequency_eV": 4.0, "rms_fermi_velocity_1e5_m_per_s": 3.65, "resistivity_times_mean_free_path_1e-16_ohm_m2": 12.5, "lowest_plasma_frequency_eV": 3.66, "highest_plasma_frequency_eV": 4.23, "resistivity_times_mean_free_path_along_best_axis_1e-16_ohm_m2": 11.6, "resistivity_times_mean_free_path_along_worst_axis_1e-16_ohm_m2": 14.3}, "structure": {"cell": {"a": 7.217, "b": 3.244, "c": 9.072, "beta": 108.16}, "sites": [["Nb", "1a", 0, 0, 0], ["Nb", "1c", 0, 0, 0.5], ["Nb", "2n", 0.0044, 0.5, 0.2496], ["Nb", "2n", 0.3371, 0.5, 0.5814], ["Nb", "2n", 0.3372, 0.5, 0.0877], ["Mo", "2m", 0.3391, 0, 0.3311], ["Rh", "2m", 0.3338, 0, 0.8359]], "relaxed_in": "r²SCAN", "starting_structure": "a calculated one from the Alexandria database"}, "ground_state": {"method": "r²SCAN", "program": "dft", "energy_above_hull_meV_per_atom": 38, "magnetic_order": "none"}, "notes_on_the_results": {"notes": ["The plasma frequency is 4.23 eV along b, 4.08 at 15° from the normal to the bc plane and 3.66 at 15° from c, with a root mean square of 4.00. On their own k-mesh, these sums have 0.77 states per eV and atom at the Fermi level.", "The resistivity times λ is 11.6 × 10⁻¹⁶ Ω m² along b, 11.9 at 20° from [101] and 14.3 at 7° from [10−1], with a harmonic mean of 12.5."]}, "run_times": {"this_property": ["r²SCAN single point with band energies, 15 runs (12 atoms, 216 k-points): from 8 s (bands at 104 k-points) to 43 s (bands at 954 k-points) on 16 vCPUs (AMD EPYC), summing to 8.2 min.", "BoltzTraP2, band interpolation and Boltzmann transport, 4 runs (12 atoms): from 3 s (9 bands, 104 irreducible k-points) to 25 s (10 bands, 2,039 irreducible k-points) on 4 vCPUs (AMD EPYC), summing to 42 s.", "BoltzTraP2, band interpolation and Boltzmann transport (12 atoms, 10 bands, 5,720 irreducible k-points): 89 s on 32 vCPUs (AMD EPYC).", "Together these used 3.0 vCPU-hours."]}}